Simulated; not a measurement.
{"film": "amorphous In–Zn oxide (In:Zn = 1:5)", "defect": "one added H", "series": "Added H atoms in amorphous In–Zn oxide (In:Zn = 1:5), from site to site", "method": "Plane-wave PAW DFT in our DFT code, at the one k-point (¼, ¼, ¼) and at the film's own fixed lattice. r²SCAN found the structures, with the middle of a smooth cutoff at 330 eV in the searches and then at 540 eV. HSE06, DD-PBE0 and HISS are single points at those structures, at 510 eV. DD-PBE0 has 1/ε∞ = 0.253 of exact exchange, by the film's calculated ε∞, and HISS is a double range-separated hybrid. An even number of electrons was relaxed without spin, and then tested for a lower magnetic state in r²SCAN, but in the hybrids only at saddles with a narrow gap. \"HSE06, relaxed\" is no single point, but has each structure converged again in HSE06. At each charge DFT relaxed starting structures about the site, and for a full shell that stayed there a learned potential proposed more. The lowest form at the site was taken, which needn't be the lowest in the cell. Where hops were searched, it then settled, step by step, into any lower minimum that it reaches with its electrons kept, either over less than 0.2 eV or, if that minimum is no hop away, by a way no higher than its lowest hop. Values are for the settled form unless they say otherwise. H was searched throughout one sphere, of radius 3.5 Å about an O, so its forms lie at different places. At +1 it's a hydroxyl. At −1 it was searched as H⁻ on metal, and separately as a hydroxyl beside two electrons that metals trap within 4.2 Å of the H, and a level takes the lower of those in each method unless it says otherwise. That second search mostly began by drawing two metals together as the O between them made way. It had no learned potential, hops or settling, so how fast its form arises is unknown, and charge 0 wasn't started from it. A formation energy has the Fermi level at the conduction edge, counts O from ½O₂ and H from ½H₂ at rest, and has Kumagai and Oba's correction for a charge's images. A level (q/q′) is the Fermi level at which those charges tie. Levels are counted from the same method's conduction edge in the perfect cell, with its atoms at rest, so a negative one is in the gap and a positive one in the band. That edge is at Γ, from a 2×2×2 mesh. Electrons that spread over more than a quarter of the atoms are the band's, and give no value. Atoms' shares and charges, lengths and harmonic wavenumbers are r²SCAN's. A free energy adds the ideal gas and three modes for each atom that comes or goes, and no other change in the film's vibrations or edges. To see whether the glass itself had relaxed, each full shell's form was undone, with any missing O put back in the best of up to 25 holes. A form one hop away wasn't, and may include such a gain. It's the end of one of the lowest few hops, and others may end lower. In, Ga and Zn count as bonded to O within 2.65, 2.35 and 2.5 Å, and to H within 2.45, 2.2 and 2.25. A bond to O is broken or made if it passes that by 0.15 Å on both sides. Coordinates are in Å from the O, the vacant site, the H or the middle of two H.", "film's_making": "The film is modelled by 6 cubic, periodic and stoichiometric cells of 150 atoms, with no surface and no hydrogen of their own. A learned potential cooled each from a melt, at 30 K/ps from 1,900 to 700 K, at no pressure. Most compositions were cooled more slowly, but those like this one then tend to crystallise. 2 more of this film's cells were dropped for beginning to crystallise. r²SCAN relaxed the cells to zero pressure, though a cube keeps a shear stress of about 1 GPa, and aged them: it put a vacancy (neutral, and +2) or a proton at each O, or a hydride beside each metal atom, relaxed, undid that and relaxed again, and kept any form that was over 0.04 eV lower with no O–O or metal–metal bond. A wider search can still find lower ones. A sputtered or ALD film isn't made so, and its structure may differ.", "known_errors": "At 34 sites r²SCAN's search was repeated with twice the effort and another seed. Of their 60 forms, 49 kept their energy within 0.05 eV. Seven came out lower, by up to 0.4 eV (about 30% of r²SCAN's gap), and four higher, by up to 0.75. Forms in five compositions were relaxed again in cells eight times as large, in r²SCAN at the lower cutoff and with no new search. Some bare vacancies then gave their electrons to the band, and fell by 0.4 to 1.5 eV (30% of r²SCAN's gap or more), so the small cell can hold forms that a film wouldn't. They were all three neutral ones whose filled level lay within 0.3 eV of the conduction edge, three of 13 from there to 0.7, and seven of nine at +1 within 0.6, but none of 13 deeper forms. With electrons kept at the defect, 39 levels moved by 0.05 eV (root mean square; 4% of that gap), and 81 formation energies by 0.06, but 20 others, in which more than five atoms move over 0.5 Å, by 0.18 (15%). At the same structures, 16 r²SCAN levels differed in VASP by 0.04 eV, and 40 formation energies by 0.07 (root mean squares; 3 and 5% of the gap). From each method's conduction edge, 29 levels lay on average 0.57 eV higher in r²SCAN than in the RPA with G₀W₀'s edge, and 0.40 higher in HSE06 (19 and 14% of G₀W₀'s gap). DD-PBE0's and HISS's differed from the RPA's by 2 and 5% of it (root mean squares), though their gaps are 17% wider. Those tests were made before the hydroxyl was searched at −1. With about twice the starts its energy stayed within 0.05 eV at 17 of 24 sites, fell at six, by up to 0.3 eV (about 25% of r²SCAN's gap), and rose at one, by 0.4. A site then also starts from the whole cell's other minima, which lowered about one in eight, by a median of 0.3 eV and up to 1.2. Others may be missed by as much. In cells eight times as large, 20 forms with two electrons trapped beside one H were relaxed again too. Five of the nine whose filled level lay over r²SCAN's conduction edge or within 0.3 eV of it gave them to the band, but none of 11 deeper ones. With their electrons kept, their levels moved by 0.05 eV (root mean square; 3% of r²SCAN's gap). With the hydroxyl, 13 r²SCAN levels differed in VASP by 0.02 eV (2% of the gap), and 11 lay on average 0.57 eV over the RPA's, HSE06's 0.36 over, DD-PBE0's 0.04 under and HISS's 0.06 over (19, 12, 1 and 2% of G₀W₀'s gap). The correction for images puts its whole charge at the H, which by a model of two point charges lowers its level by about 0.02 eV.", "lab_check": "We found no measured thermodynamic level or formation energy of this defect in an amorphous film, so those and their trends with composition are unchecked. r²SCAN and HSE06 make H a shallow donor in crystalline ZnO, In₂O₃ and β-Ga₂O₃, as H or muonium is observed to be, while DD-PBE0 and HISS put its (+1/−1) level 0.3 eV under β-Ga₂O₃'s conduction edge. In dense amorphous InGaZnO₄ each method makes the lowest H⁺ stabler than the lowest H⁻ up to the conduction edge, in all eight cells, and in HSE06 no neutral atom was stable at any of 58 sites, as measured carriers and muons imply. A hydroxyl beside two trapped electrons, which was searched after that check, is stabler than the cell's lowest H⁺ at the edge in one of them in DD-PBE0 and HISS, and in none in r²SCAN or HSE06. With no bar set, H⁻'s filled level there (at the 50 or so sites where it stood out from the valence band) was on average 27% shallower in HSE06 than a measured state that grows with H but may be OH's, and 3 to 6% deeper in HISS and DD-PBE0. Five of hydrogen's harmonic wavenumbers in crystalline ZnO and In₂O₃ were 5.3% from measured ones in r²SCAN (root mean square, with the stretches' anharmonicity taken out), which just misses our bar of 5%. HSE06's gap of amorphous InGaZnO₄ is 21% under measured ones, and DD-PBE0's and HISS's are 8 to 9% over.", "cell": {"atoms": "In12 Zn60 O78", "side_Å": 12.18, "film's_density_g/cm³": 5.92}, "site": "cell 5, site 147, an O that was chosen at random, apart from its cell's others", "cell's_gap_eV": {"r²SCAN": 1.04, "HSE06": 2.18, "DD-PBE0": 2.9, "HISS": 3.08, "HSE06, relaxed": 2.22}, "calculated_static_permittivity_in_the_correction": 12.1, "charges": [{"charge": "+1", "starting_structures": "55, of which 15 went to another place or bonding", "hydrogen_is": "a hydroxyl", "hydrogen": [{"nearest_O_Å": 1.011, "next_O_Å": 1.58, "between_those_O_Å": 2.59, "nearest_O's_metals": "Zn at 2.03 Å (4 O), In at 2.24 Å (6 O), In at 2.26 Å (5 O)", "Bader_charge_e": 0.61}], "from_the_chosen_site_Å": 0.87, "film's_change": {"furthest_move": "Zn by 0.75 Å", "move_over_0.5_Å": "1 Zn and 1 O", "bonds_broken": "1 In–O and 1 Zn–O", "bonds_made": "1 Zn–O"}, "atoms_within_3.5_Å_xyz": "H 0.00 0.00 0.00; O -0.50 -0.84 -0.25; O 0.87 1.30 0.22; Zn -0.93 2.13 -0.34; Zn -1.07 -0.40 -2.15; In 1.24 -2.15 0.37; In -1.86 -1.41 1.43; O -1.11 1.54 -2.14; O 0.12 -1.87 2.16; Zn 0.46 2.08 1.96; In 2.57 0.95 -0.95; O 2.65 -1.27 -0.87; O -1.49 2.42 1.55; O 0.40 -1.19 -3.14; O -3.35 -0.07 0.92", "H's_wavenumbers_cm⁻¹": [2790, 1213, 1092], "formation_energy_eV": {"r²SCAN": -0.97, "HSE06": -0.84, "DD-PBE0": -0.53, "HISS": -0.55, "HSE06, relaxed": -0.82}, "of_which_the_images'_correction_in_r²SCAN_eV": 0.11, "to_add_for_a_free_energy_eV": {"for its H, against 0.05 bar of H₂": {"100 °C": 0.43}}}, {"charge": "0", "searched_without": "any start from the hydroxyl beside trapped electrons, which with one electron may be a form too, and the lowest", "starting_structures": "2, of which 1 trapped their charge elsewhere in the film and 1 gave electrons to the conduction band", "no_form": "r²SCAN found none here, and the hybrids weren't tried."}, {"charge": "−1", "searched_as": "H⁻ on metal", "starting_structures": "45, of which 8 went to another place or bonding and 6 gave electrons to the conduction band", "hydrogen_is": "H on metal", "hydrogen": [{"nearest_O_Å": 2.612, "its_metals": "In at 1.78 Å (5 O)", "Bader_charge_e": -0.41}], "from_the_chosen_site_Å": 3.11, "film's_change": {"furthest_move": "O by 1.26 Å", "move_over_0.5_Å": "2 O and 2 Zn", "bonds_broken": "1 In–O and 3 Zn–O", "bonds_made": "3 Zn–O"}, "atoms_within_3.5_Å_xyz": "H 0.00 0.00 0.00; In -1.07 1.22 -0.74; O 2.09 1.56 0.05; Zn 0.00 -2.39 1.17; O -1.73 -0.46 -2.06; In 2.00 0.65 -1.84; O 1.42 -1.35 1.99; O 0.40 -2.77 -0.81; Zn 1.00 2.32 1.45; Zn -2.54 -1.37 -0.48; O -0.97 2.47 1.31; O 0.33 1.99 -2.21; O -2.96 0.34 0.56; Zn 2.90 0.00 1.20; In -0.28 -1.87 -2.57; O -1.96 -2.29 1.14; O 3.13 -0.87 -0.59", "H's_wavenumbers_cm⁻¹": [1551, 684, 516], "highest_filled_Kohn–Sham_level_with_over_8%_on_H,_where_near_or_over_the_valence_edge_eV": {"HSE06": -2.01, "DD-PBE0": -2.73, "HISS": -2.88, "HSE06, relaxed": -2.04}, "formation_energy_eV": {"r²SCAN": 0.93, "HSE06": 0.74, "DD-PBE0": 0.4, "HISS": 0.2, "HSE06, relaxed": 0.71}, "of_which_the_images'_correction_in_r²SCAN_eV": 0.11, "to_add_for_a_free_energy_eV": {"for its H, against 0.05 bar of H₂": {"100 °C": 0.28}}}, {"charge": "−1", "searched_as": "a hydroxyl beside two trapped electrons", "starting_structures": "96, of which 66 gave electrons to the conduction band and 11 went to another place or bonding", "hydrogen_is": "a hydroxyl", "hydrogen": [{"nearest_O_Å": 0.982, "next_O_Å": 1.91, "between_those_O_Å": 2.85, "nearest_O's_metals": "Zn at 2.07 Å (4 O), Zn at 2.10 Å (4 O), In at 2.20 Å (5 O)", "Bader_charge_e": 0.6}], "trapped_electrons": {"of_the_highest_filled_level": "Zn with 2 O has 18% (and gains 0.57 e), Zn with 3 O has 13% (and gains 0.39 e), Zn with 3 O has 9% (and gains 0.21 e)", "closest_of_those_metals": "Zn–Zn at 2.34 Å, against 2.78 in the perfect film"}, "from_the_chosen_site_Å": 2.25, "film's_change": {"furthest_move": "O by 2.13 Å", "move_over_0.5_Å": "3 O and 3 Zn", "bonds_broken": "1 In–O and 7 Zn–O", "bonds_made": "2 In–O and 4 Zn–O"}, "atoms_within_3.5_Å_xyz": "H 0.00 0.00 0.00; O 0.14 0.88 -0.42; O 0.25 -1.49 1.17; O -1.71 -1.11 -1.11; Zn 0.57 1.82 1.36; Zn -1.87 1.01 -1.00; Zn 2.00 -0.78 1.46; In 1.73 0.50 -1.90; In -0.06 -2.52 -0.78; O 2.83 0.17 -0.13; Zn -0.91 -0.80 2.63; O -0.58 1.09 2.65; O 1.52 -1.68 -1.87; O -2.62 1.87 0.52", "H's_wavenumbers_cm⁻¹": [3404, 985, 852], "trapped_electrons'_Kohn–Sham_level_eV": {"r²SCAN": -0.34, "HSE06": -1.01, "DD-PBE0": -1.7, "HISS": -1.58, "HSE06, relaxed": -1.01}, "formation_energy_eV": {"r²SCAN": 1.15, "HSE06": 0.98, "DD-PBE0": 0.65, "HISS": 0.62, "HSE06, relaxed": 0.95}, "of_which_the_images'_correction_in_r²SCAN_eV": 0.06, "relaxed_at_+1,_in_r²SCAN_at_the_lower_cutoff": {"over_the_form_given_at_+1_eV": 0.53, "film's_furthest_atom_from_its_first_place_Å": 1.87}}], "level_(+1/−1)_from_the_conduction_edge_eV": {"r²SCAN": 0.95, "HSE06": 0.79, "DD-PBE0": 0.47, "HISS": 0.37, "HSE06, relaxed": 0.76}, "that_level_with_each_form_at_−1_eV": {"searched as H⁻ on metal": {"r²SCAN": 0.95, "HSE06": 0.79, "DD-PBE0": 0.47, "HISS": 0.37, "HSE06, relaxed": 0.76}, "searched as a hydroxyl beside two trapped electrons": {"r²SCAN": 1.06, "HSE06": 0.91, "DD-PBE0": 0.59, "HISS": 0.59, "HSE06, relaxed": 0.88}}, "stable_charge_at_the_conduction_edge,_before_any_hop": {"r²SCAN": "+1", "HSE06": "+1", "DD-PBE0": "+1", "HISS": "+1", "HSE06, relaxed": "+1"}, "those_methods_agree_on_it": true, "notes": ["In the first form at −1, the film doesn't go back once the defect is undone, but in r²SCAN stays 0.31 eV over where it began."], "note_on_the_runs": "A run of rough relaxations has up to four, with the time of all and the steps of the longest.", "run_times": ["rough r²SCAN relaxations of a search, in our DFT code, 31 runs (150 to 151 atoms): 26 to 339 s each on 8 vCPUs (AMD EPYC, Intel Xeon).", "relaxations with a learned potential, and not DFT, 2 runs (151 atoms): 5 to 6 s each on one shared H100.", "r²SCAN relaxation and single point, in our DFT code, 6 runs (150 to 151 atoms): 123 to 293 s each on 8 vCPUs (AMD EPYC, Intel Xeon).", "single points in HSE06, DD-PBE0, HISS, with the search for lower states, in our DFT code, 3 runs (150 to 151 atoms): 31 to 39 s each on one H200.", "HSE06 relaxation and single point, in our DFT code, 3 runs (150 to 151 atoms): 16 to 21 s each on one H200.", "r²SCAN force constants by finite differences, in our DFT code, 3 runs (151 atoms): 111 to 290 s each on 8 vCPUs (AMD EPYC).", "the molecule H₂ in each method, in our DFT code (2 atoms): 64 s on one H200.", "rough r²SCAN relaxations of a search, in our DFT code, 26 runs (150 to 151 atoms): 195 to 2,611 s each on 4 vCPUs (AMD EPYC, Intel Xeon).", "single points in HSE06, DD-PBE0, HISS, with the search for lower states, in our DFT code (151 atoms): 37 s on one H100.", "HSE06 relaxation and single point, in our DFT code (151 atoms): 22 s on one H100.", "single points in r²SCAN, HSE06, DD-PBE0, HISS, with the search for lower states, in our DFT code (150 atoms): 86 s on one H200.", "single points in HSE06, with the search for lower states, in our DFT code (150 atoms): 28 s on one H200."]}